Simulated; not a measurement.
{"material": "amorphous As₂₆Se₄₆Te₂₈", "family": "selector and phase-change alloys", "design": {"base": "Se", "second": "Te", "second_percent": 28, "third": "As", "third_percent": 26, "fourth": null, "fourth_percent": 0}, "nominal_atomic_percent": {"As": 26.0, "Se": 46.0, "Te": 28.0}, "method": "One cell of this glass, which learned potentials quenched from the melt and DFT then relaxed. One cell's values scatter about the glass's. The melts were cooled under a load, which was chosen to bring six trial glasses near their measured densities. So fast a quench leaves more disorder than a real glass has, and the composition may really crystallise or unmix. VASP then calculated the cells in r²SCAN+rVV10 at one k-point, without spin. A cell counts as relaxed if no force is over 0.15 eV/Å. A learned potential proposes how the ions follow a strain or a field, and directions in which it slides are pinned. That can leave one cell's modulus a fifth too high. The moduli are Voigt's averages, an upper bound. Neighbours are counted within 0.4 Å of the sum of their covalent radii but not across four-membered rings, and their means are over the atoms. The mean bond length averages each kind of bond's median. The formation energy is from the elements' crystals and molecules, whose runs had their own cutoff and k-meshes, with no correction. The electrons' responses are plain r²SCAN's. The spectrum is of independent electrons on a finer mesh, with the empty bands raised by HSE06's shift. Tauc's line is fitted where α is 100,000 to 400,000 per cm. The index is at 1550 nm, from that spectrum alone. The index leaves out the defects' absorption, below the Tauc gap or under 0.25 eV in r²SCAN. A nearly gapless cell's index can be a fifth from the others'.", "check_against_measurements": {"summary": "Against measurements on chalcogenide films and glasses, this method's mean error, and its root-mean-square error in a change, were: density 3% low and 4% (32 cases, and 1 with no value); Young's modulus 14% low and 20% (32 cases); index 7% high and 11% (18 cases); dielectric constant κ 4% high and 24% (8 cases, and 2 with no value); Tauc gap 22% low and 29% (27 cases). Over amorphous materials of all sorts, they were 1% high and 2% for 50 bond lengths, and 1% high and 13% for 53 coordination numbers. Between like materials the Tauc gap did no better than predicting no change. There were too few cases to judge dielectric constant κ. No formation energy or thermal conductivity was compared.", "properties": {"density": {"bar": "met", "least_change_taken_as_resolved": "10%"}, "Young's modulus": {"bar": "missed, with an error in a change of 20%, against a bar of 13% and 44% for predicting no change", "least_change_taken_as_resolved": "22%"}, "refractive index": {"bar": "missed, with an error in a change of 11%, against a bar of 3.5% and 22% for predicting no change", "least_change_taken_as_resolved": "13%"}, "mean bond length": {"bar": "missed, with an error in a change of 2.7% among films, against a bar of 2% and 22% for predicting no change", "least_change_taken_as_resolved": "4%"}, "mean coordination number": {"bar": "missed, with an error in a change of 13% (15% among films), against a bar of 10% and 69% for predicting no change", "least_change_taken_as_resolved": "17%"}}, "failed": {"Tauc gap, between like materials": "an error in a change of 29%, against a bar of 9% and 24% for predicting no change"}}, "atoms_in_the_cell": {"As": 26, "Se": 46, "Te": 28}, "density_g_per_cm3": 4.891, "youngs_modulus_gpa": 18.349, "mean_coordination": 2.32, "mean_bond_length_angstrom": 2.532, "formation_energy_ev_per_atom": 0.017, "refractive_index": 3.387, "tauc_gap_ev": 1.074, "bulk_modulus_gpa": 14.585, "shear_modulus_gpa": 7.11, "hse06_gap_between_levels_at_gamma_ev": 1.385, "failures": ["It gave no response to a field. The electrons didn't reach self-consistency."], "structure_from_the_learned_potential": {"cubic_cell_side_angstrom": 14.607, "positions_angstrom": {"As": [[4.126, 10.198, 1.621], [3.562, 7.762, 13.26], [6.381, 0.519, 13.265], [5.685, 14.587, 6.744], [8.862, 6.525, 8.527], [1.906, 2.688, 9.79], [9.811, 0.709, 13.702], [12.985, 4.034, 2.781], [5.339, 7.035, 6.18], [2.076, 6.012, 4.716], [1.97, 4.219, 7.794], [7.511, 7.399, 14.435], [0.054, 11.125, 8.947], [2.038, 14.581, 5.839], [10.896, 10.107, 14.489], [10.405, 9.048, 10.61], [10.785, 13.85, 7.72], [0.58, 5.347, 11.357], [8.079, 12.267, 12.963], [4.838, 11.607, 5.273], [12.968, 2.852, 13.934], [13.26, 6.267, 5.668], [13.487, 12.604, 12.322], [6.663, 3.776, 0.827], [8.199, 9.05, 5.823], [4.492, 11.263, 12.664]], "Se": [[11.48, 5.379, 4.163], [0.01, 1.312, 2.189], [5.406, 7.575, 0.907], [3.487, 0.483, 7.667], [9.585, 13.752, 11.837], [1.57, 8.058, 11.652], [4.678, 3.081, 4.047], [2.508, 9.545, 14.514], [5.171, 6.249, 8.483], [2.702, 5.686, 2.379], [0.172, 0.864, 7.188], [11.188, 11.039, 9.54], [13.399, 0.698, 0.292], [4.869, 13.899, 4.495], [9.113, 9.992, 12.707], [8.013, 2.334, 13.22], [9.247, 0.27, 6.25], [5.289, 4.446, 13.536], [2.721, 12.164, 2.282], [2.831, 4.506, 11.091], [8.294, 5.565, 1.174], [2.381, 11.182, 9.646], [1.058, 5.069, 13.826], [11.41, 3.806, 0.96], [5.185, 9.038, 12.035], [3.183, 7.99, 5.539], [7.03, 8.646, 3.768], [13.721, 10.502, 11.113], [8.312, 8.714, 9.455], [10.965, 12.516, 0.23], [9.39, 9.439, 1.564], [5.822, 12.259, 7.373], [0.649, 6.035, 8.433], [8.6, 6.69, 6.136], [2.125, 13.854, 13.851], [6.407, 12.04, 11.265], [14.492, 11.47, 14.172], [14.028, 13.415, 9.031], [4.747, 1.166, 11.623], [5.572, 11.536, 0.241], [6.002, 9.121, 7.119], [14.356, 3.007, 10.738], [0.118, 7.122, 3.921], [1.876, 12.148, 6.249], [12.876, 1.799, 3.771], [11.5, 1.766, 12.346]], "Te": [[6.75, 0.551, 9.796], [7.525, 3.107, 9.277], [2.763, 1.695, 13.683], [6.863, 11.199, 3.574], [10.977, 4.339, 10.394], [12.972, 11.985, 1.68], [9.126, 11.879, 8.171], [0.995, 13.935, 11.462], [7.672, 14.573, 1.959], [10.931, 9.061, 3.943], [2.256, 8.609, 9.272], [14.079, 6.846, 0.174], [0.645, 3.063, 5.829], [10.505, 2.584, 6.077], [12.397, 8.658, 6.444], [5.241, 5.358, 2.687], [11.507, 6.579, 8.732], [10.81, 11.888, 4.108], [6.934, 2.987, 5.166], [12.604, 7.381, 12.564], [12.568, 12.716, 6.028], [8.622, 2.305, 2.953], [12.142, 2.652, 8.284], [5.033, 3.75, 8.078], [5.055, 0.976, 0.879], [10.184, 6.054, 12.715], [1.079, 11.253, 3.992], [6.908, 5.888, 12.241]]}}, "structure_relaxed_by_dft": {"cubic_cell_side_angstrom": 14.593, "positions_angstrom": {"As": [[3.881, 10.31, 1.627], [3.781, 7.619, 13.491], [6.392, 0.496, 13.392], [5.843, 0.122, 6.982], [8.901, 6.406, 8.373], [1.904, 2.655, 9.93], [9.808, 0.714, 13.646], [12.952, 4.01, 2.634], [5.296, 7.12, 6.316], [2.102, 6.111, 4.839], [1.99, 4.306, 8.008], [7.424, 7.398, 14.073], [0.211, 11.068, 8.882], [2.516, 14.405, 5.549], [10.852, 10.195, 14.432], [10.51, 8.926, 10.46], [10.619, 13.645, 7.738], [0.626, 5.487, 11.875], [8.034, 12.278, 12.968], [4.956, 11.718, 5.187], [12.891, 2.906, 13.882], [13.132, 6.318, 5.518], [13.365, 12.395, 12.1], [6.771, 3.833, 0.874], [8.168, 9.113, 5.701], [4.43, 11.191, 12.688]], "Se": [[11.445, 5.413, 3.963], [0.207, 1.453, 1.985], [5.473, 7.674, 0.835], [3.542, 0.61, 7.605], [9.439, 13.818, 11.754], [1.353, 7.828, 11.771], [4.631, 3.324, 4.26], [2.459, 9.402, 14.491], [5.417, 6.367, 8.624], [2.905, 6.169, 2.556], [14.563, 1.217, 7.092], [11.146, 10.785, 9.16], [13.545, 0.756, 0.125], [4.603, 13.957, 4.337], [9.194, 10.087, 12.575], [7.99, 2.342, 13.201], [9.318, 0.154, 6.082], [5.173, 4.332, 13.709], [2.228, 12.098, 2.105], [2.731, 4.5, 11.28], [8.37, 5.661, 0.874], [2.23, 11.519, 10.121], [1.15, 5.27, 14.231], [11.235, 3.501, 0.998], [5.163, 8.971, 12.032], [3.043, 8.038, 5.977], [6.865, 8.897, 3.683], [13.68, 10.321, 10.94], [8.309, 8.452, 9.568], [11.012, 12.586, 0.31], [9.179, 9.55, 1.384], [5.797, 12.338, 7.408], [0.47, 6.15, 8.476], [8.515, 6.723, 6.007], [2.106, 13.613, 13.597], [6.309, 12.064, 11.329], [14.346, 11.262, 13.919], [13.952, 13.315, 8.866], [4.71, 1.147, 11.75], [5.478, 11.534, 0.261], [6.054, 9.229, 7.128], [14.433, 2.081, 10.887], [0.181, 7.25, 3.965], [2.073, 12.121, 6.248], [13.12, 1.796, 3.679], [11.469, 1.794, 12.272]], "Te": [[6.903, 0.51, 9.424], [7.767, 3.094, 9.048], [2.775, 1.467, 13.478], [7.044, 11.476, 3.541], [11.423, 4.525, 10.344], [13.179, 12.104, 1.587], [8.903, 11.66, 8.136], [1.041, 13.732, 11.093], [7.584, 0.163, 2.274], [10.8, 9.207, 3.626], [1.997, 8.031, 9.259], [13.832, 6.758, 0.624], [0.781, 3.318, 5.878], [10.767, 2.353, 5.983], [12.251, 8.716, 6.194], [5.372, 5.395, 2.827], [11.531, 6.672, 8.509], [10.991, 12.03, 3.924], [6.829, 3.118, 5.534], [12.408, 7.407, 13.001], [12.53, 12.582, 6.149], [8.527, 2.514, 3.314], [12.428, 2.109, 8.219], [5.118, 3.837, 8.376], [5.058, 1.013, 0.995], [10.265, 5.71, 12.534], [0.935, 11.224, 4.101], [6.556, 5.752, 12.142]]}}, "run_times": ["melt and quench on a learned NEP in LAMMPS, and an anneal on PET-MAD-S 1.6, 6 runs (100 atoms): 668 to 1,091 s each on 4 vCPUs (AMD EPYC, Intel Xeon).", "r²SCAN+rVV10 relaxation in VASP, 6 runs (100 atoms): 685 to 2,432 s each on 16 vCPUs (AMD EPYC, Intel Xeon).", "r²SCAN response to a field in VASP (100 atoms): 2,535 s on 16 vCPUs (Intel Xeon).", "r²SCAN+rVV10 force constants in VASP (100 atoms): 778 s on 16 vCPUs (AMD EPYC).", "r²SCAN+rVV10 elastic constants in VASP, 6 runs (100 atoms): 889 to 1,461 s each on 16 vCPUs (AMD EPYC).", "HSE06 levels in VASP, 4 runs (100 atoms): 225 to 310 s each on 16 vCPUs (AMD EPYC).", "r²SCAN optical spectrum in VASP, 4 runs (100 atoms): 630 to 842 s each on 16 vCPUs (AMD EPYC).", "r²SCAN response to a field in VASP, with no result, 3 runs: 66 to 12,609 s each on 16 vCPUs (AMD EPYC, Intel Xeon)."]}